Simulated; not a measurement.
{"formula": "ScHfZrRh", "space_group": "P4mm", "property": "optical response and colour of a metal", "method": {"name": "r²SCAN", "program": "dft", "known_error": "In our tests on 21 metals, its reflectance near 633 nm missed the measured one by 4 percentage points in the median, but by 19 to 28 in copper, TiN and AuAl₂, and in an earlier test by 38 in VN."}, "notes": ["The spectrum is that of independent particles, without local fields or spin–orbit coupling. The free electrons' damping isn't calculated, but taken as 0.1 eV. The transitions between bands are smeared by 0.1 eV, and their lifetimes, which would smooth peaks and dips, are left out.", "A reflectance is a flat surface's at normal incidence, and the colour is that of its mirror reflection in daylight. They and ε are means over polarisations. The film is free-standing and has that mean ε, and the sunlight is AM1.5G. The sphere is far smaller than the wavelength, and a value for a range is a mean over photon energy.", "These are the figures of the magnetic order that is given, and can change much with that order. The plasma energy and colour can be far off if the moments are false.", "The lowest plasmon is taken as the first energy at which ε₁ rises through zero with an ε₂ under 2, or under 5 if that zero is sharp. The strongest peak of energy loss can lie far higher. Over 8 eV ε₁ often grazes zero, so the plasmon can be many eV wide, and another zero could have counted. Its energy hasn't been tested against measurement."], "caution": "The crystal's structure or ground state is in some doubt; see the notes after the results.", "structure": {"cell": {"a": 3.265, "c": 7.559}, "sites": [["Sc", "1a", 0, 0, 0], ["Hf", "1a", 0, 0, 0.42], ["Zr", "1b", 0.5, 0.5, 0.6943], ["Rh", "1b", 0.5, 0.5, 0.2107]], "relaxed_in": "r²SCAN", "starting_structure": "a calculated one from the Alexandria database"}, "values": {"unscreened_plasma_energy_of_free_electrons_eV": 3.86, "least_unscreened_plasma_energy_over_polarisations_eV": 3.22, "polarisation_of_plasmon_and_onset": "across c", "lowest_plasmon_eV": 9.0, "interband_onset_eV": null, "reflectance_percent": {"450 nm": 47, "550 nm": 55, "633 nm": 56, "650 nm": 56}, "permittivity_at_633_nm": {"ε1": -2.3, "ε2": 20}, "interband_ε2": {"0.5 eV": 69, "0.75 eV": 49, "1 eV": 35, "1.25 eV": 32, "1.5 eV": 27, "2 eV": 20, "3 eV": 12, "5 eV": 9.3}, "plasmonic_quality_−ε1/ε2_at_633_nm": 0.12, "colour_CIELAB": {"L*": 79, "a*": -1, "b*": 7, "C*": 7}, "sunlight_absorbed_by_an_opaque_piece_percent": 41, "daylight_through_a_10_nm_film_percent": 26, "width_of_hyperbolic_range_eV": 0.0, "absorption_of_a_small_sphere_in_water_um2_per_um3": {"400 to 700 nm": 17, "700 to 1350 nm": 5.0}, "mean_interband_ε2_from_800_to_2500_nm": 40}, "ground_state": {"method": "r²SCAN", "program": "dft", "energy_above_hull_meV_per_atom": 64, "magnetic_order": "ferromagnetic", "kind_of_order_is_decided_in_this_method": false}, "notes_on_the_results": {"notes": ["The free electrons' plasma energy is 3.86 eV (4.1 across c and 3.2 along c). The plasmon is given for light polarised across c, where the crystal conducts best. That polarisation's ε₁ first rises through zero at 3.17 eV, but with an ε₂ of 9.8 that is too damped to count as a plasmon. The lowest zero that is sharp, or has little loss, is the plasmon at 9.00 eV.", "Up to 8 eV, the mean ε₂ of the transitions between bands has a local peak of 14 at 4.5 eV. For light polarised across c, the ε₂ of the transitions between bands is already over 1 at 0.3 eV, the lowest energy that is looked at, so no onset is given. A clear window, in which it stays under 1 just above the plasmon, is looked for only where the plasmon lies under 5 eV.", "The absorption of a small sphere of it in water has no strong, clear peak between 0.5 and 5 eV, but rises to 58 μm² per μm³ by 5 eV. The sphere's plasmon needs ε₁ near −3.5 and a small ε₂.", "From 2.60 eV to 3.03 eV, ε₁ is negative for one polarisation and positive for another, and that is the widest of several such stretches. But to count as hyperbolic it has to be larger in size than ε₂ in both, and no such range is 0.05 eV wide. Within that stretch it comes nearest at 2.67 eV, where ε is −0.86 + 13i across c and 0.84 + 13i along c.", "The remaining notes are on the crystal's structure and ground state.", "The magnetic order is undecided, since the lowest states are too close to rank with confidence. DFT often gives a metal weak moments that the real one lacks, so this one's may not be real."]}, "run_times": {"this_property": ["r²SCAN single point with independent-particle optics (4 atoms, 2,700 k-points, 1,350-point k-mesh for the optics, 79 bands, k·p interpolation between the k-points, spin-polarised): 2.9 min on 4 vCPUs (Intel Xeon)."]}}